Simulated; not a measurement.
{"formula": "NH4BC4N4", "space_group": "I4_1/a", "property": "orbital make-up of the electronic states", "method": {"name": "r²SCAN+rVV10, with Löwdin's projections of the states", "program": "our DFT code", "known_error": "In our tests on 61 crystals, our DFT code and VASP agreed within 0.05 eV on a centre and 1 point on a share nine times in ten, but another choice of orbitals often changes a share by 10 to 60% of itself, and typically moves a centre by 0.1 eV, or by 0.3 for an early metal's d and 0.7 for a metal's p."}, "notes": ["Our DFT code projects the states on free atoms' orbitals, made orthogonal by Löwdin's method, and our own script averages over energy, so counts and shares are approximate.", "A shell's centre is the mean energy of the middle 80% of its filled states, over all its element's atoms, and its marks are the means around their 10% and 90% points. Its count includes its share of the bonds, so a formally empty shell has one too.", "What a shell has below the lowest energy that is counted, as in the 2s bands of N, O and F, is left out, so its count can be short.", "Energies are from the valence-band top, and states are counted down to −12 eV. A shell may have gaps between its marks, so its centre is a mean and needn't be a level. Weight in a distant band can pull a mark far out, and the centre too.", "The shares of the highest filled and the lowest empty state are means over any states that are degenerate with them. Those within 0.3 eV can differ, since a flatter band nearby can outweigh that state.", "The rest of the states lies in shells that aren't named, such as most elements' outer s, or in no orbital, as between the atoms.", "The remaining notes are on the crystal's structure and ground state.", "In a crystal of molecules, the gap in r²SCAN+rVV10 was typically 35 to 45% narrower than by G₀W₀ in our tests."], "structure": {"origin_choice": 2, "cell": {"a": 6.969, "c": 14.326}, "sites": [["C", "16f", 0.1113, 0.1006, 0.1884], ["H", "16f", 0.0776, 0.1592, 0.5829], ["B", "4a", 0, 0.25, 0.125], ["N", "4b", 0, 0.25, 0.625], ["N", "16f", 0.1923, 0.4917, 0.7655]], "relaxed_in": "r²SCAN+rVV10", "starting_structure": "a measured one from the Crystallography Open Database"}, "values": {"filled_shells": {"C 2p": {"electrons_per_atom": 2.5, "centre_eV": -1.9, "lower_mark_eV": -7.3, "upper_mark_eV": -0.2}, "H 1s": {"electrons_per_atom": 0.5, "centre_eV": -5.44, "lower_mark_eV": -5.7, "upper_mark_eV": -4.6}, "B 2p": {"electrons_per_atom": 2.3, "centre_eV": -4.55, "lower_mark_eV": -5.3, "upper_mark_eV": -1.0}, "N 2p": {"electrons_per_atom": 3.7, "centre_eV": -1.76, "lower_mark_eV": -5.5, "upper_mark_eV": -0.2}}, "shares_within_0.3_eV_of_the_valence_band_top_percent": {"N 2p": 59, "C 2p": 33, "B 2p": 2, "the rest": 6}, "shares_within_0.3_eV_of_the_conduction_band_bottom_percent": {"C 2p": 41, "N 2p": 37, "B 2p": 5, "H 1s": 1, "the rest": 15}, "shares_of_the_highest_filled_state_percent": {"N 2p": 60, "C 2p": 32, "B 2p": 2, "the rest": 6}, "shares_of_the_lowest_empty_state_percent": {"C 2p": 41, "N 2p": 36, "B 2p": 4, "H 1s": 2, "the rest": 16}}, "ground_state": {"method": "r²SCAN+rVV10", "program": "our DFT code", "energy_above_hull_meV_per_atom": 377, "magnetic_order": "none"}, "notes_on_the_results": {"notes": ["The remaining notes are on the crystal's structure and ground state.", "Its volume ends 7% smaller than in the measured structure from which it began. The calculation leaves out thermal and zero-point expansion."]}, "run_times": {"this_property": ["Our DFT code, r²SCAN+rVV10 single point with density of states (28 atoms, 4×4×4 k-mesh, 9×9×9 k-mesh for the density of states): 30 s on 16 vCPUs (Intel Xeon)."]}}